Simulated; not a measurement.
{"formula": "MoCrNiRh", "space_group": "Pmmm", "property": "Bader charges", "method": {"name": "r²SCAN, with Bader's analysis of the density", "program": "our DFT code", "known_error": "In our tests on over 100 crystals, our DFT code's and VASP's mean charges of an element differed by 0.01 e in the median, and by about 0.3 e at most, in perchlorates, where our DFT code's match a calculation with all the electrons."}, "notes": ["A Bader charge is not an oxidation state: in a salt it's usually smaller, and in an alloy it also counts how the atoms share the space.", "Our own script averages the atoms' charges, and gives any maximum of the density on a bond between two like atoms of a non-metal or metalloid to those atoms.", "Electrons between the atoms, as in an electride, count as an atom's unless the density has a maximum there.", "The remaining notes are on the crystal's structure and ground state.", "r²SCAN puts the magnetic metals Cr, Fe and Co too low in energy beside many of their compounds, so one that has been made can seem unstable, most of all where that element is among its competing phases.", "r²SCAN can give a metal moments that are too large, or that the real one lacks, and can choose the wrong order."], "values": {"mean_charges_e": {"Mo": 0.51, "Cr": 0.7, "Ni": -0.38, "Rh": -0.84}, "mean_basin_volumes_Å3": {"Mo": 14.0, "Cr": 10.2, "Ni": 12.0, "Rh": 16.1}}, "structure": {"cell": {"a": 3.694, "b": 3.697, "c": 3.821}, "sites": [["Mo", "1a", 0, 0, 0], ["Cr", "1f", 0.5, 0.5, 0], ["Ni", "1d", 0.5, 0, 0.5], ["Rh", "1g", 0, 0.5, 0.5]], "relaxed_in": "r²SCAN", "starting_structure": "a calculated one from the Alexandria database"}, "ground_state": {"method": "r²SCAN", "program": "our DFT code", "energy_above_hull_meV_per_atom": 97, "magnetic_order": "ferrimagnetic"}, "run_times": {"this_property": ["Our DFT code, r²SCAN single point with Bader charges (4 atoms, 4,056 k-points, spin-polarised): 58 s on 16 vCPUs (AMD EPYC)."]}}